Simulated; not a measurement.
{"film": "densified amorphous SiO₂", "guest": "Rh", "charge": "+1", "method": "Plane-wave PAW DFT in our DFT code, at Γ, in fixed periodic cells with one added atom of the guest. Many starts were proposed by a learned potential, and r²SCAN found every structure here, with a cutoff of 330 eV, coarse grids and a held total spin. Energies are single points at those structures, with a free spin and the program's search for lower electronic states, in r²SCAN, r²SCAN+rVV10 and PBEsol at 570 eV, and in HSE06 and DD-PBE0 at 510 eV. (The cutoffs are smooth, and the program's warnings quote their upper ends, 10% higher.) Another method may prefer another site, spin or path than r²SCAN's. DD-PBE0 is PBE0 with 1/ε∞ of exact exchange, here 0.43. A full shell with a wide gap was tested for a magnetic state only in r²SCAN. There is no spin–orbit coupling, and no thermal or zero-point term. A cell's highest filled and lowest empty Kohn–Sham levels are given where they lie at the guest, shifted for its images, which can put them outside the gap.", "cells": "The film is modelled by 5 periodic cells, with no surface, which were chosen from 12 for a low energy and a wide gap. Each was built from chosen groups, with no dangling bond, by Wooten, Winer and Weaire's bond switching on our own rough springs, at a chosen 2.7 g/cm³, so its chemistry is assumed, and a deposited film has more defects. The learned potential PET-MAD-S 1.6 then relaxed each, with or without a brief anneal, and kept whichever of 40 or more local disturbances lowered it, and r²SCAN+rVV10 relaxed it to zero stress. This record uses 2 of them.", "check_against_measurements": "This film and charge haven't been checked. In the method's main check, which it missed, singly charged ions' barriers in SiO₂ and As₂Se₃ were about a quarter too low. Six looser comparisons were from 56% too low to 31% too high, and four disputed or doubtful measurements were missed by factors of 2 to 9.", "known_errors": "Cells' barriers scatter by a median 21% of their mean. A missed chain leaves a barrier too high, and a missed site too low. Searched twice as hard from another seed, 11 barriers under 2.8 eV moved by a mean of 7% (37% at worst). Higher ones are usually too high: 11 moved by a mean of 12% (39% at worst), mostly downwards. The RPA, at r²SCAN's structures, differed from 113 full shells' barriers by a mean of 4%, and VASP's r²SCAN from 14 barriers by 1%. In cells four times as large, 9 barriers at charge +1 moved by a mean of 1.4%, and 3 other saddles weren't found again. Real films have rarer and deeper traps, and other defects, than a few small cells do.", "film_alone": {"atoms_in_a_cell": {"Si": 40, "O": 80}, "density_g_per_cm3": 2.57, "r²SCAN_permittivity_at_Γ_as_a_median_of_three_cells": {"static": 4.32, "optical": 2.33}, "gap_at_Γ_eV": {"r²SCAN": 6.37, "r²SCAN+rVV10": 6.26, "PBEsol": 5.62, "HSE06": 7.54, "DD-PBE0": 10.23}}, "definitions": "A cell's barrier is the highest top on the lowest chain of hops found that takes the guest from its lowest site to a site at least 10 Å away, and counts from the lowest site. The search, in r²SCAN, pulled the guest from the low sites in many directions, ran elastic bands between some of them, converged the saddles that mattered, and relaxed to both sides of each. The other methods were run only at the first site and r²SCAN's one or two highest tops, so they can miss their own highest. It's that atom's own barrier, with no field and no other defect. The charge is the whole cell's, and the barrier has no correction for its images. The film's strain energy is that of its atoms as they stand, with the guest taken away, over the untouched film. Its lasting change compares the last site with the first, each emptied and relaxed. Two of the film's atoms count as bonded up to 0.33 Å over their covalent radii's sum, unless both are Si, Ge, B or P and they share two or more N, O or C neighbours. A bond is listed as broken or made only if their distance also changes by over 0.5 Å, and a metal's contacts with metals, Si or Ge aren't listed.", "this_charge's_mean_energy_over_the_stablest_at_mid-gap_eV": {"r²SCAN": 0.0, "HSE06": 0.0}, "mean_barrier_eV": {"r²SCAN": 1.04, "r²SCAN+rVV10": 1.05, "PBEsol": 0.91, "HSE06": 0.99, "DD-PBE0": 1.0}, "methods_spread_percent_of_r²SCAN's": 13, "methods_agree_on_the_cells'_order": true, "rates": {"about": "log₁₀ of the rate a second of such a move, from each method's mean barrier, with an assumed prefactor of 10¹³ a second, no field, and the film and the charge unchanged. An error of 0.2 eV is 1.5 powers of ten at 400 °C.", "100 °C": {"r²SCAN": -1.0, "r²SCAN+rVV10": -1.2, "PBEsol": 0.7, "HSE06": -0.4, "DD-PBE0": -0.5, "r²SCAN's_slowest_and_fastest_cells": [-5.2, 3.2]}, "400 °C": {"r²SCAN": 5.2, "r²SCAN+rVV10": 5.1, "PBEsol": 6.2, "HSE06": 5.6, "DD-PBE0": 5.5, "r²SCAN's_slowest_and_fastest_cells": [2.9, 7.6]}}, "by_cell": {"cell 1": {"search": "278 pulls and 16 bands met 53 sites and 9 converged saddles, in 4,322 force calls, of which the last 3,726 gained little or nothing.", "barrier_eV": {"r²SCAN": 0.72, "r²SCAN+rVV10": 0.74, "PBEsol": 0.68, "HSE06": 0.69, "DD-PBE0": 0.68}, "r²SCAN": {"lowest_site": {"film's_bonds_changed": "none", "neighbours_Å": "O 2.34, O 2.35, O 2.39, O 2.49, O 2.50", "guest's_Bader_charge_e": 0.73, "cell's_moment_μB": 2.0, "guest's_Hirshfeld_moment_μB": 1.78, "highest_filled_level": {"over_the_film's_valence_edge_eV": 1.68, "share_on_the_guest": 0.89}, "lowest_empty_level": {"over_the_film's_valence_edge_eV": 3.61, "share_on_the_guest": 0.85}, "film's_strain_energy_eV": 0.34, "atoms_within_3.6_Å_of_the_guest_xyz": "O -0.89 1.60 1.46; O 2.19 0.86 0.03; O 0.96 -1.97 -0.96; O -1.98 -1.50 0.05; O 0.06 -2.02 1.47; Si -1.56 -1.80 1.59; O -0.49 -0.45 -3.00; Si 2.40 1.08 -1.62; Si 0.81 -2.98 0.36; O 1.12 1.41 -2.55; O -1.94 -0.56 2.54; Si -1.34 0.90 2.89; Si 2.12 -1.85 -2.11; Si -1.17 3.17 1.00; O 2.84 -0.40 -2.09; Si 3.42 0.31 1.00"}, "highest_top": {"distance_from_the_lowest_site_Å": 7.9, "film's_bonds_changed_since_then": "none", "neighbours_Å": "O 2.19, O 2.19, O 2.40, O 2.47", "guest's_Bader_charge_e": 0.72, "cell's_moment_μB": 2.0, "guest's_Hirshfeld_moment_μB": 1.78, "highest_filled_level": {"over_the_film's_valence_edge_eV": 1.58, "share_on_the_guest": 0.87}, "lowest_empty_level": {"over_the_film's_valence_edge_eV": 3.21, "share_on_the_guest": 0.88}, "film's_strain_energy_eV": 0.58, "atoms_within_3.6_Å_of_the_guest_xyz": "O 0.82 2.01 -0.23; O -0.40 -1.70 1.32; O 1.28 -0.99 -1.77; O -1.99 0.34 1.42; O -1.39 -2.24 -1.04; Si -1.50 -0.96 2.27; Si -0.47 -2.85 0.14; Si 0.03 2.52 -1.60; O 0.66 1.50 -2.70; Si 2.19 -2.12 -0.96; O -1.58 2.37 -1.51; O 1.06 -3.08 -0.32; Si 1.67 0.23 -2.82; O 3.06 -1.40 0.19; Si 2.13 2.71 0.47"}, "hops": [{"top_eV": 0.67, "neighbours_at_the_top_Å": "O 2.23, O 2.33, O 2.58", "next_site_eV": 0.55, "neighbours_there_Å": "O 2.19, O 2.26, O 2.60", "guest_moves_Å": 2.6, "film's_largest_move_Å": 0.1, "lesser_sites_passed": 2}, {"top_eV": 0.7, "neighbours_at_the_top_Å": "O 2.19, O 2.35, O 2.60, Si 2.95", "next_site_eV": 0.3, "neighbours_there_Å": "O 2.29, O 2.32, O 2.38, O 2.50, O 2.52", "guest_moves_Å": 1.8, "film's_largest_move_Å": 0.2}, {"top_eV": 0.51, "top_is": "the highest point of a pull or a band, as no saddle converged", "neighbours_at_the_top_Å": "O 2.27, O 2.27, O 2.39, O 2.64", "next_site_eV": 0.06, "neighbours_there_Å": "O 2.32, O 2.35, O 2.39, O 2.58, O 2.62", "guest_moves_Å": 3.4, "film's_largest_move_Å": 0.2, "lesser_sites_passed": 1}, {"top_eV": 0.72, "neighbours_at_the_top_Å": "O 2.19, O 2.19, O 2.40, O 2.47", "next_site_eV": 0.28, "neighbours_there_Å": "O 2.37, O 2.39, O 2.40, O 2.43, O 2.47, O 2.58", "guest_moves_Å": 3.0, "film's_largest_move_Å": 0.2, "lesser_sites_passed": 1}, {"top_eV": 0.49, "top_is": "the highest point of a pull or a band, as no saddle converged", "neighbours_at_the_top_Å": "O 2.32, O 2.35, O 2.42, O 2.64", "next_site_eV": 0.29, "neighbours_there_Å": "O 2.27, O 2.29, O 2.46, O 2.47", "guest_moves_Å": 0.9, "film's_largest_move_Å": 0.2}, {"top_eV": 0.57, "neighbours_at_the_top_Å": "O 2.24, O 2.39, O 2.45, O 2.50", "next_site_eV": 0.05, "neighbours_there_Å": "O 2.25, O 2.32, O 2.37, O 2.43", "guest_moves_Å": 2.8, "film's_largest_move_Å": 0.2, "lesser_sites_passed": 1}], "film's_bonds_changed_at_the_end": "none", "lasting_change_in_the_film_eV": 0.0}}, "cell 2": {"search": "391 pulls and 32 bands met 53 sites and 10 converged saddles, in 7,303 force calls, until nothing was left to try.", "barrier_eV": {"r²SCAN": 1.35, "r²SCAN+rVV10": 1.37, "PBEsol": 1.13, "HSE06": 1.29, "DD-PBE0": 1.33}, "r²SCAN": {"lowest_site": {"film's_bonds_changed": "none", "neighbours_Å": "O 2.38, O 2.40, O 2.45, O 2.46, O 2.48, O 2.52", "guest's_Bader_charge_e": 0.74, "cell's_moment_μB": 2.0, "guest's_Hirshfeld_moment_μB": 1.78, "highest_filled_level": {"over_the_film's_valence_edge_eV": 1.83, "share_on_the_guest": 0.91}, "lowest_empty_level": {"over_the_film's_valence_edge_eV": 4.21, "share_on_the_guest": 0.85}, "film's_strain_energy_eV": 0.38, "atoms_within_3.6_Å_of_the_guest_xyz": "O -2.22 0.07 -0.84; O -0.21 0.04 2.39; O -1.55 -1.75 0.73; O 0.49 2.26 -0.86; O 0.60 0.14 -2.40; O 2.11 -0.42 1.33; Si 1.38 0.24 2.62; Si 1.13 1.70 -2.27; Si -2.84 -1.29 -0.17; O 3.21 -0.65 -0.97; Si 0.23 -1.26 -3.21; O -2.43 1.37 2.07; Si -2.90 1.39 -1.53; O -0.83 3.25 1.23; O 0.68 -2.58 -2.39; Si -1.47 0.70 3.20; Si 0.28 3.58 0.11"}, "highest_top": {"distance_from_the_lowest_site_Å": 6.2, "film's_bonds_changed_since_then": "none", "neighbours_Å": "O 2.19, O 2.20, O 2.34, O 2.43", "guest's_Bader_charge_e": 0.7, "cell's_moment_μB": 2.0, "guest's_Hirshfeld_moment_μB": 1.75, "highest_filled_level": {"over_the_film's_valence_edge_eV": 1.31, "share_on_the_guest": 0.88}, "lowest_empty_level": {"over_the_film's_valence_edge_eV": 3.05, "share_on_the_guest": 0.86}, "film's_strain_energy_eV": 0.73, "atoms_within_3.6_Å_of_the_guest_xyz": "O 0.50 -1.34 -1.65; O 0.37 0.39 2.14; O -1.04 -1.68 1.26; O 1.45 1.17 -1.56; Si 0.57 0.12 -2.46; Si -0.71 -0.79 2.60; O -0.94 0.64 -2.66; O -2.78 -0.95 -0.46; O 0.75 2.82 1.07; Si 0.42 2.02 2.43; Si -2.36 -2.23 0.43; Si 1.24 -2.84 -1.75; O -3.18 1.44 0.67"}, "hops": [{"top_eV": 0.45, "neighbours_at_the_top_Å": "O 2.26, O 2.52, O 2.55, O 2.56", "next_site_eV": 0.27, "neighbours_there_Å": "O 2.31, O 2.44, O 2.45, O 2.56, O 2.62", "guest_moves_Å": 1.7, "film's_largest_move_Å": 0.3, "lesser_sites_passed": 1}, {"top_eV": 0.71, "neighbours_at_the_top_Å": "O 2.21, O 2.32, O 2.44", "next_site_eV": 0.45, "neighbours_there_Å": "O 2.31, O 2.45, O 2.48, O 2.52, O 2.54, O 2.68", "guest_moves_Å": 2.6, "film's_largest_move_Å": 0.2, "lesser_sites_passed": 2}, {"top_eV": 1.35, "neighbours_at_the_top_Å": "O 2.19, O 2.20, O 2.34, O 2.43", "next_site_eV": 0.41, "neighbours_there_Å": "O 2.24, O 2.39, O 2.41, O 2.50, O 2.53", "guest_moves_Å": 3.5, "film's_largest_move_Å": 0.2, "lesser_sites_passed": 1}, {"top_eV": 1.0, "top_is": "the highest point of a pull or a band, as no saddle converged", "neighbours_at_the_top_Å": "O 2.12, O 2.13, O 2.44, O 2.61", "next_site_eV": 0.39, "neighbours_there_Å": "O 2.27, O 2.38, O 2.43, O 2.45, O 2.46", "guest_moves_Å": 2.9, "film's_largest_move_Å": 0.4, "lesser_sites_passed": 2}, {"top_eV": 0.63, "top_is": "the highest point of a pull or a band, as no saddle converged", "neighbours_at_the_top_Å": "O 2.26, O 2.30, O 2.52, O 2.52, Si 2.70", "next_site_eV": 0.59, "neighbours_there_Å": "O 2.30, O 2.30, O 2.52, O 2.62", "guest_moves_Å": 1.9, "film's_largest_move_Å": 0.4}], "film's_bonds_changed_at_the_end": "none", "lasting_change_in_the_film_eV": 0.0}}}, "run_times": ["further relaxations at one charge, in r²SCAN at the searches' cutoff, in our DFT code, 2 runs (121 atoms): 89 to 111 s each on one H100.", "a stretch of the search for hops, in r²SCAN at the searches' cutoff, in our DFT code, 2 runs (121 atoms): 1,721 to 2,612 s each on one H100.", "single points in r²SCAN, with the search for lower states, in our DFT code, 6 runs (120 to 121 atoms): 125 to 773 s each on 8 vCPUs (AMD EPYC 9755).", "single points in r²SCAN, then r²SCAN+rVV10, then PBEsol, with the search for lower states, in our DFT code, 5 runs (121 atoms): 191 to 388 s each on 8 vCPUs (AMD EPYC 9755).", "single points in HSE06, then DD-PBE0, with the search for lower states, in our DFT code, 5 runs (121 atoms): 35 to 46 s each on one H100.", "relaxations of the film with the guest taken out, in r²SCAN at the searches' cutoff, in our DFT code, 2 runs (120 atoms): 83 to 122 s each on 4 vCPUs (AMD EPYC 9755).", "bands that could complete a lower chain, in r²SCAN at the searches' cutoff, in our DFT code (121 atoms): 112 s on one H100."]}